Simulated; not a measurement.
{"formula": "MnSc2Se4", "space_group": "Fd-3m", "property": "relaxed structure and formation energy", "method": {"name": "r²SCAN", "program": "dft", "known_error": "On compounds other than oxides and halides in our tests, it missed measured formation enthalpies by 0.06 eV per atom and volumes by 1.6% on average. Its competing phases and elements may have used any of our builds. Put on one zero, their energies agreed within 0.13 meV per atom in nine of ten, but about one magnetic run in fifty ended in another state."}, "notes": ["A learned potential took the relaxation's first steps, and DFT finished it. No distortion of lower symmetry was looked for, except any that an order of spins or orbitals brings, so the crystal may be unstable against one.", "The hull is built from a list of measured and predicted phases of these elements, in the same method. Most of those were relaxed by a learned potential and then loosely by DFT, which in a few left the potential's cell as it was.", "In our tests the cohesive energies of 22 transition metals missed by 0.4 eV per atom on average, and a compound carries its elements' errors in proportion.", "Our list of phases has no other structure of this formula, so none was compared.", "Its gap is called direct or indirect in the zone of the magnetic cell, which is twice as large as the crystal's primitive cell and folds its bands.", "r²SCAN can choose the wrong magnetic order, or give one to a crystal that really has none."], "caution": "Some of these results are doubtful; see the notes after them.", "values": {"formation_energy_eV_per_atom": -1.679, "energy_above_hull_meV_per_atom": 0, "cohesive_energy_eV_per_atom": 4.74, "band_gap_eV": 1.29, "gap_is_direct": true, "least_direct_gap_eV": 1.29, "density_g_per_cm3": 4.45, "volume_Å3_per_atom": 24.55, "magnetic_order": "antiferromagnetic", "kind_of_order_is_decided_in_this_method": true, "net_moment_μB_per_formula_unit": 0.0, "dimensions_of_bonding": 3, "is_polar": false, "nearest_neighbours_Å": {"Mn–Se": 2.53, "Sc–Se": 2.71}, "neighbours": {"Mn": "4 Se at 2.53 Å [MnSe₄ tetrahedron]", "Sc": "6 Se at 2.71 Å [ScSe₆ octahedron, angles 87 to 93°]", "Se": "1 Mn at 2.53 Å and 3 Sc at 2.71 Å"}, "shortest_distances_of_other_pairs_Å": {"Sc–Sc": 3.93}, "lowest_mixture_of_other_formulas": [{"formula": "Sc2Se3", "space_group": "Fddd", "share_of_atoms": 0.714, "formation_energy_eV_per_atom": -1.97, "structure_is_from": "the Materials Project"}, {"formula": "MnSe", "space_group": "F-43m", "share_of_atoms": 0.286, "formation_energy_eV_per_atom": -0.94, "structure_is_from": "the Materials Project"}], "energy_above_that_mixture_meV_per_atom": -4}, "measured": ["The measured magnetic order is antiferromagnetic, helical, with k = (3/4, 3/4, 0), at 1.25 K, by neutron diffraction, on a powder (Guratinder et al., arXiv:2204.00677, 2022).", "The measured Néel temperature is 2.04 K, by SQUID magnetometry, on a polycrystal (Guratinder et al., arXiv:2204.00677, 2022).", "The measured Weiss temperature is −18.4 K, by magnetic susceptibility, on a polycrystal (Guratinder et al., arXiv:2204.00677, 2022).", "A real order can be non-collinear, or repeat over a longer distance than any of the few arrangements that are calculated.", "Measured: saturation moment per atom 0.6786 μB (single crystal, in a saturating field, 0.5 K, pulsed-field magnetization to 23 T)."], "structure": {"origin_choice": 2, "cell": {"a": 11.119}, "sites": [["Mn", "8a", 0.125, 0.125, 0.125], ["Sc", "16d", 0.5, 0.5, 0.5], ["Se", "32e", 0.2564, 0.2564, 0.2564]], "relaxed_in": "r²SCAN", "before_relaxation": {"source": "a calculated one from the Materials Project", "space_group": "Fd-3m", "origin_choice": 2, "cell": {"a": 11.127}, "sites": [["Mn", "8a", 0.125, 0.125, 0.125], ["Sc", "16d", 0.5, 0.5, 0.5], ["Se", "32e", 0.2564, 0.2564, 0.2564]]}}, "notes_on_the_results": {"notes": ["Through its 4 Se, Mn shares corners with 12 Sc. Through its 6 Se, Sc shares edges with 6 Sc, and corners with 6 Mn.", "The formation energy is relative to antiferromagnetic δ-Mn (lower in r²SCAN than its usual form), hcp Sc (ferromagnetic in r²SCAN, unlike the real metal; the moments lower that metal by about 40 meV per Sc atom) and trigonal Se.", "The MnSe in the mixture lies 40 meV per atom below its usual form, which is in space group Fm-3m (COD 1541251).", "The relaxed crystal is itself among the listed phases, one from the Materials Project, and the Materials Project or the COD lists a sample in its space group.", "Without a U, the gap in r²SCAN of a compound with moments on an open d shell can be several times too narrow."]}, "run_times": {"relaxation_and_ground_state": ["r²SCAN single point, 5 runs (14 atoms, spin-polarised): from 11 s (3×3×3 k-mesh) to 15 s (5×5×5 k-mesh) on 4 vCPUs (AMD EPYC), summing to 65 s.", "r²SCAN single point, 5 runs (28 atoms, spin-polarised): from 11 s (32 k-points, light settings) to 31 s (64 k-points) on 16 vCPUs (AMD EPYC), summing to 86 s.", "r²SCAN relaxation (14 atoms, 4×4×4 k-mesh, spin-polarised, 4 steps): 8 s on 16 vCPUs (AMD EPYC).", "r²SCAN single point with band energies, 2 runs (28 atoms, 64 k-points, spin-polarised): 40 s (bands at 11 k-points) and 63 s (bands at 44 k-points) on 16 vCPUs (AMD EPYC).", "Together these used 57 vCPU-minutes."]}}